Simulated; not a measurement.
{"formula": "Mg2ZnSn2", "space_group": "Ibam", "property": "relaxed structure and formation energy", "method": {"name": "r²SCAN", "program": "dft", "known_error": "On alloys and other crystals with few anions or none in our tests, it missed measured formation enthalpies by 0.05 eV per atom and volumes by 1.5% on average. Its competing phases and elements may have used any of our builds. Put on one zero, their energies agreed within 0.13 meV per atom in nine of ten, but about one magnetic run in fifty ended in another state."}, "notes": ["A learned potential took the relaxation's first steps, and DFT finished it. No distortion of lower symmetry was looked for, except any that an order of spins or orbitals brings, so the crystal may be unstable against one.", "The values with spin–orbit coupling rest on a further run, with no atom moved. All the others leave it out.", "The hull is built from a list of measured and predicted phases of these elements, in the same method. Most of those were relaxed by a learned potential and then loosely by DFT, which in a few left the potential's cell as it was.", "The states at the Fermi level are averaged over about 0.1 eV.", "The formation energy is relative to hcp Mg, hcp Zn and grey Sn.", "Our list of phases has no other structure of this formula, so none was compared.", "r²SCAN puts grey tin, the reference for Sn, about 0.1 eV per atom too far below white tin, the metal (against the real difference in Mehl et al., arXiv:2010.07168). So a metal's formation energy can be about 0.1 eV too high for each Sn atom, as our fit to measured intermetallics also finds, with a wide scatter. That changes its energy above the hull only where elemental Sn is a competing phase."], "values": {"formation_energy_eV_per_atom": -0.031, "energy_above_hull_meV_per_atom": 135, "cohesive_energy_eV_per_atom": 2.31, "band_gap_eV": 0.0, "states_at_fermi_level_per_eV_per_atom": 0.36, "unenhanced_sommerfeld_coefficient_mJ_per_K2_per_mol_of_atoms": 0.84, "density_g_per_cm3": 5.1, "volume_Å3_per_atom": 22.91, "magnetic_order": "none", "formation_energy_with_spin_orbit_eV_per_atom": -0.032, "band_gap_with_spin_orbit_eV": 0.0, "states_at_fermi_level_with_spin_orbit_per_eV_per_atom": 0.35, "dimensions_of_bonding": 3, "is_polar": false, "nearest_neighbours_Å": {"Zn–Sn": 2.8, "Mg–Zn": 2.96}, "neighbours": {"Mg": "2 Zn at 2.96 Å, 5 Sn (1 at 2.97, 3 at 3.03 and 1 at 3.08 Å) and 5 Mg (1 at 3.12, 2 at 3.56 and 2 at 3.62 Å)", "Zn": "4 Sn at 2.80 Å, 2 Zn at 2.83 Å and 4 Mg at 2.96 Å", "Sn": "2 Zn at 2.80 Å, 5 Mg (1 at 2.97, 3 at 3.03 and 1 at 3.08 Å) and 2 Sn at 3.60 Å"}, "lowest_mixture_of_other_formulas": [{"formula": "Mg2Sn", "space_group": "Fm-3m", "share_of_atoms": 0.45, "formation_energy_eV_per_atom": -0.26, "structure_is_from": "the Materials Project"}, {"formula": "MgZn2", "space_group": "P6_3/mmc", "share_of_atoms": 0.3, "formation_energy_eV_per_atom": -0.165, "structure_is_from": "the Materials Project"}, {"formula": "Sn", "share_of_atoms": 0.25}], "energy_above_that_mixture_meV_per_atom": 135}, "structure": {"cell": {"a": 6.843, "b": 11.814, "c": 5.667}, "sites": [["Mg", "8j", 0.1577, 0.4047, 0], ["Zn", "4a", 0, 0, 0.25], ["Sn", "8j", 0.228, 0.1565, 0]], "relaxed_in": "r²SCAN", "before_relaxation": {"source": "a calculated one from the Alexandria database", "space_group": "Ibam", "cell": {"a": 7.008, "b": 11.897, "c": 5.601}, "sites": [["Mg", "8j", 0.1537, 0.4088, 0], ["Zn", "4a", 0, 0, 0.25], ["Sn", "8j", 0.2298, 0.1606, 0]]}}, "notes_on_the_results": {"notes": ["No moments survive from a start with parallel spins."]}, "run_times": {"relaxation_and_ground_state": ["The learned potential PET-MAD, first guess at the structure, which DFT may not use (10 atoms): 10 s on 4 vCPUs (Intel Xeon).", "r²SCAN single point, 4 runs (10 atoms): from 9 s (135 k-points, light settings) to 22 s (432 k-points) on 4 vCPUs, summing to 60 s.", "r²SCAN relaxation (10 atoms, 200 k-points, 6 steps): 11 s on 16 vCPUs (AMD EPYC).", "r²SCAN single point with band energies (10 atoms, 240 k-points, bands at 169 k-points): 8 s on 16 vCPUs (AMD EPYC).", "r²SCAN single point with density of states (10 atoms, 75 k-points, 600-point k-mesh for the density of states): 19 s on 16 vCPUs (Intel Xeon).", "r²SCAN+SOC single point with density of states (10 atoms, 75 k-points, 600-point k-mesh for the density of states): 18 s on 16 vCPUs (AMD EPYC).", "Together these used 20 vCPU-minutes."]}}